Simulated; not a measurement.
{"formula": "ZnSb", "space_group": "Pbca", "property": "relaxed structure and ground state", "method": {"name": "BEEF-vdW", "program": "VASP 6.6.1", "in_general": "The crystal is relaxed with density functional theory in VASP, a plane-wave PAW code, using BEEF-vdW, a nonlocal van der Waals functional that was trained on molecules, solids and surfaces, with spin. DFT starts from a learned potential's guess (PET-MAD or PET-OMat) where that lies near the starting structure, and from the starting structure too where the guess goes far. A few collinear magnetic orders are tried wherever a moment survives, and the relaxation keeps the starting symmetry unless such an order lowers it. All this is at 0 K, for perfectly ordered crystals, without zero-point energy, spin–orbit coupling or a Hubbard U. VASP gives the energies, forces and stresses, and our own optimiser moves the atoms and the cell, with the stress corrected for the finite cutoff."}, "structure": {"cell": {"a": 6.392, "b": 7.897, "c": 8.288}, "sites": [["Zn", "8c", 0.0444, 0.1087, 0.1271], ["Sb", "8c", 0.1402, 0.5824, 0.8911]], "relaxed_in": "BEEF-vdW", "starting_structure": "a measured one from the Crystallography Open Database", "before_relaxation": {"space_group": "Pbca", "cell": {"a": 6.218, "b": 7.741, "c": 8.115}, "sites": [["Zn", "8c", 0.0461, 0.1115, 0.1327], ["Sb", "8c", 0.142, 0.5841, 0.8917]]}}, "values": {"volume_Å3_per_atom": 26.15, "density_g_per_cm3": 5.94, "formation_energy_eV_per_atom": -0.041, "band_gap_eV": 0.0, "magnetic_order": "none"}, "measured": ["Measured at an unlisted temperature: a = 6.218 Å, b = 7.741 Å and c = 8.115 Å (Wyckoff, Crystal Structures, volume 1, 1963; COD 9008882). The relaxed volume is 7.1% larger. In the measured cell, the relaxed fractional coordinates put every atom within 0.06 Å of its measured place."], "notes_on_the_results": {"notes": ["Relaxed ZnSb: space group Pbca, 16 atoms in the primitive cell, 26.15 Å³ per atom, 5.94 g/cm³", "Neighbours: Zn has 4 Sb at 2.71 to 3.00 Å and 1 Zn at 2.78 Å. Sb has 4 Zn at 2.71 to 3.00 Å and 1 Sb at 2.86 Å.", "Formation energy: −0.041 eV per atom, from hcp Zn (space group P6_3/mmc) and rhombohedral Sb (space group R-3m).", "Magnetism: no moments survive from a start with parallel spins.", "Band gap (BEEF-vdW): none, or under 0.05 eV, as the valence and conduction bands touch or nearly do. The density of states at the Fermi level, averaged over about 0.1 eV, is under 0.02 per eV per atom."]}, "run_times": {"this_calculation": ["VASP, BEEF-vdW single point, 3 runs (16 atoms): from 2.4 min (48 k-points) to 4.9 min (3×3×3 k-mesh, spin-polarised, light settings) on 32 vCPUs (AMD EPYC), summing to 11 min.", "The learned potential PET-OMat, finite-difference Hessian to precondition DFT's relaxation, 2 runs (16 atoms): 9 to 12 s each on 4 vCPUs.", "VASP, BEEF-vdW relaxation, 2 runs (16 atoms): 6.4 min (24 k-points, 6 steps) and 9.4 min (48 k-points, 7 steps) on 32 vCPUs.", "VASP, BEEF-vdW single point with band energies (16 atoms, 48 k-points, bands at 379 k-points): 22 min on 32 vCPUs (Intel Xeon).", "Together these used 26 vCPU-hours."]}}